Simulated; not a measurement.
{"formula": "TbSF", "space_group": "P4/nmm", "property": "point defect", "of": {"defect": "Br on S's site"}, "method": {"name": "HSE06 supercell at one k-point, with the atoms held where r²SCAN left them after a search in PBEsol, and corrected for its size", "program": "VASP 6.6.1, with our DFT code for the band gap and the permittivities, and pydefect 0.10.1 for the correction"}, "notes": ["Charges from +1 to −1 were calculated, in a supercell of 48 atoms whose images lie 10.2 Å apart. There, at one mean-value k-point, away from Γ, VASP relaxed ten defect structures with PBEsol, and then, with r²SCAN, the best at each charge that the defect held. A relaxation stops, often at its first step in the second functional, once it is predicted to gain under 4 meV more in the first or 8 meV in the second, and that gain is counted. One that runs out of steps may have up to 50 meV left. The size correction (after Kumagai and Oba) uses a static permittivity of 13.9 to 15.7 by axis.", "Only the nearest neighbours are listed, so longer bonds may be left out.", "A shallow level's depth isn't the hybrid's own, since the model takes its mass and permittivity from the study in r²SCAN.", "The remaining notes are on the crystal's structure and ground state.", "Tb is calculated as trivalent, with its 4f electrons held in the core, so their moment and levels are left out. Its PAW file is pslibrary's, regenerated with an added f projector that was set by agreement with VASP.", "Tb's filled 4f level can really lie above the anions' bands, and narrow the gap greatly.", "The gap in r²SCAN is typically 20 to 30% too narrow, by our tests."], "caution": "Some of these results are doubtful; see the notes after them.", "structure": {"origin_choice": 2, "cell": {"a": 3.791, "c": 6.813}, "sites": [["Tb", "2c", 0.25, 0.25, 0.2265], ["S", "2c", 0.25, 0.25, 0.6459], ["F", "2a", 0.75, 0.25, 0]], "relaxed_in": "r²SCAN", "starting_structure": "a measured one from the Crystallography Open Database"}, "values": {"host_band_gap_eV": 2.17, "stable_charges": [1, 0], "transition_levels": [{"charges": "+1/0", "above_valence_band_eV": 2.15, "below_conduction_band_eV": 0.02, "kind": "shallow donor"}]}, "ground_state": {"method": "r²SCAN", "program": "our DFT code", "energy_above_hull_meV_per_atom": 0, "magnetic_order_without_4f_moments": "none"}, "notes_on_the_results": {"notes": ["VASP then ran HSE06 on two of the defect's structures and on the perfect cell, with the atoms held. Those are the states that were stable in r²SCAN or might become so, and the hybrid hasn't tested any other charge. The valence-band top is the perfect cell's highest level, moved by r²SCAN's step from its k-point to the true top, and the gap of 2.2 eV is HSE06's by our DFT code. The 4f electrons of Tb are held in the core, so any band edge, level or trapping that they would bring is left out.", "As the Fermi level rises through the gap, the defect's charge goes from +1 to 0. (+1/0) is shallow: no deeper state of its electron was found, and a hydrogen-like model with a calculated band mass of 0.39 free-electron masses binds it by roughly 0.023 eV. No negative state was found to be stable in the gap.", "Counting from the valence-band top, the study from r²SCAN's energies, in the same gap, has (+1/0) shallow, about 0.023 eV from the conduction-band bottom by a hydrogen-like model.", "At a charge of +1, it has 5 Tb at 2.93 to 2.97 Å, 4 F at 3.06 Å and 4 S at 3.29 Å, where S had 5 Tb at 2.82 to 2.86 Å, 4 F at 3.07 Å and 4 S at 3.34 Å.", "In HSE06 some of the charge is in a band at a charge of 0, so that state is left out.", "At a charge of −1 the extra electrons spread widely from each of the search's usual starting structures that settled in PBEsol, whose conduction band lies too low. So four distorted starting structures were relaxed again at a k-point where that band lies 0.89 eV higher. None gave a settled structure with those electrons localised in the gap. A DX centre isn't ruled out.", "These further numbers aren't settled. A state at a charge of 0 isn't counted, since some of the charge is in a band. If it is counted, then by HSE06's own states, at +1 and 0, (+1/0) lies 0.55 eV inside the conduction band. The energy of so spread an electron depends on the cell. At its one k-point, the perfect crystal's lowest empty level lies 0.89 eV above the conduction-band bottom, and the electron gains up to 0.17 eV by exchange with itself."], "on_the_method": {"known_error": "Twenty donors' levels were 0.13 eV from measured ones on average, but the eight deeper than 0.1 eV were 0.3 off and the worst 1.2."}}, "run_times": {"this_property": ["Our DFT code, r²SCAN single point (6 atoms, 100 k-points): 4 s on 4 vCPUs (AMD EPYC).", "Our DFT code, HSE06 single point (6 atoms, 108 k-points): 9 s on 16 vCPUs (AMD EPYC).", "Our DFT code, r²SCAN single point with band energies (6 atoms, 216 k-points, bands at 4 k-points): 4 s on 4 vCPUs (AMD EPYC).", "Our DFT code, r²SCAN DFPT Γ-point phonons, permittivity and Born charges with their ground state (6 atoms, 150 k-points, 600-point k-mesh for the field's response in a reduced basis, 1,568-point k-mesh for the sum of the electric susceptibility): 98 s on 4 vCPUs (AMD EPYC).", "pydefect, finite-size charge corrections, 10 runs: 2 to 3 s each on 4 vCPUs, summing to 23 s.", "Its runs, timed or not, include those on the perfect crystal, and the semilocal search for the defect's structures."]}}